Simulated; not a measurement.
{"formula": "K3SmAs2S8", "space_group": "C2/c", "property": "relaxed structure and ground state", "method": {"name": "r²SCANh", "program": "our DFT code", "in_general": "The crystal is relaxed with density functional theory in our DFT code, a plane-wave PAW code, using r²SCANh, a hybrid of r²SCAN with a tenth of exact exchange, with spin. DFT starts from a learned potential's guess (PET-MAD or PET-OMat) where that lies near the starting structure, and from the starting structure too where the guess goes far. A few collinear magnetic orders are tried wherever a moment survives, and the relaxation keeps the starting symmetry unless such an order lowers it. All this is at 0 K, for perfectly ordered crystals, without zero-point energy, spin–orbit coupling, a Hubbard U or long-range dispersion forces. Here r²SCAN relaxes each crystal first and searches its magnetic orders. r²SCANh then relaxes it again on a coarser k-mesh, and its energy is corrected to the usual mesh by the change that r²SCAN shows between the two. That leaves an error of about 2 meV per atom in an insulator, and up to 20 in a metal. Where both functionals give a crystal no moments and a gap of over 0.15 eV, and r²SCAN shows that the coarser mesh displaces its structure, that is corrected in the same way.", "caveats": ["Sm's empty 4f level may really lie below the conduction band, and narrow the gap.", "Holding 4f in the core can leave false steps in formation energy against La and Lu, which keep it in the valence. We haven't measured them in r²SCANh. A frozen 4f shell overstates the lanthanides' contraction. In our r²SCAN tests against measured cells, insulators' volumes were typically 2% too large with Pr or Nd and 1 to 2% too small with Dy to Tm, against 0.5% too large with Y, La or Lu.", "Our PAW files hold the 4f electrons of Sm in the core, as those of a trivalent ion, so its 4f moments and levels are left out unless a method treats that shell by name."]}, "notes": ["Sm is calculated as trivalent, with its 4f electrons held in the core, so their moment and levels are left out. Its PAW file is pslibrary's, regenerated by Quantum ESPRESSO 7.5's atomic code with an added f projector that was set by agreement with VASP."], "values": {"volume_Å3_per_atom": 28.15, "density_g_per_cm3": 2.84, "band_gap_eV": 2.79, "least_direct_gap_eV": 2.94, "magnetic_order_without_4f_moments": "none"}, "structure": {"cell": {"a": 10.455, "b": 19.01, "c": 8.915, "beta": 117.16}, "sites": [["K", "4a", 0, 0, 0], ["K", "4e", 0, 0.2405, 0.25], ["K", "4e", 0, 0.4958, 0.25], ["Sm", "4e", 0, 0.7433, 0.25], ["As", "8f", 0.2185, 0.3762, 0.1031], ["S", "8f", 0.0111, 0.3562, 0.5196], ["S", "8f", 0.1838, 0.177, 0.6549], ["S", "8f", 0.2007, 0.1722, 0.0578], ["S", "8f", 0.2462, 0.0133, 0.8723]], "relaxed_in": "r²SCANh", "starting_structure": "a measured one from the Crystallography Open Database", "before_relaxation": {"space_group": "C2/c", "cell": {"a": 10.374, "b": 18.823, "c": 8.848, "beta": 117.01}, "sites": [["K", "4a", 0, 0, 0], ["K", "4e", 0, 0.2362, 0.25], ["K", "4e", 0, 0.495, 0.25], ["Sm", "4e", 0, 0.743, 0.25], ["As", "8f", 0.218, 0.3769, 0.104], ["S", "8f", 0.0129, 0.3562, 0.5177], ["S", "8f", 0.1835, 0.1768, 0.6524], ["S", "8f", 0.2008, 0.1718, 0.0593], ["S", "8f", 0.2461, 0.0115, 0.8716]]}}, "measured": ["Measured at 220 K: a = 10.374 Å, b = 18.823 Å, c = 8.848 Å and β = 117.01° (Wu et al., Inorganic Chemistry, 2006; COD 4332844). The relaxed volume is 2.4% larger. In the measured cell, the relaxed fractional coordinates put every atom within 0.09 Å of its measured place."], "notes_on_the_results": {"notes": ["Relaxed K₃SmAs₂S₈: space group C2/c, 28 atoms in the primitive cell, 28.15 Å³ per atom, 2.84 g/cm³", "Neighbours: K1 has 8 S (4 at 3.15 to 3.27 and 4 at 3.79 to 3.81 Å). K2 and K3 have 8 S at 3.21 to 3.55 Å. Sm has 8 S at 2.83 to 3.11 Å. As has 4 S (1 at 2.13 and 3 at 2.17 Å) [AsS₄ tetrahedron, angles 105 to 113°]. S1 and S2 have 1 As at 2.17 Å, 1 Sm at 2.83 to 2.86 Å and 3 K at 3.22 to 3.81 Å. S3 has 1 As at 2.17 Å, 2 Sm at 3.04 and 3.11 Å and 2 K at 3.51 and 3.79 Å. S4 has 1 As at 2.13 Å and 4 K at 3.15 to 3.30 Å. The shortest K–As distance is 3.81 Å.", "DFT ends in this structure both from the starting structure and from a learned potential's guess. Those two relaxations were in r²SCAN, from whose result r²SCANh went on.", "Formation energy: −1.111 eV per atom, from bcc K (space group Im-3m), rhombohedral Sm (space group R-3m), grey As (space group R-3m) and orthorhombic S₈ (space group Fddd).", "Holding 4f in the core can leave false steps in formation energy against La and Lu, which keep it in the valence. We haven't measured them in r²SCANh. A frozen 4f shell overstates the lanthanides' contraction. In our r²SCAN tests against measured cells, insulators' volumes were typically 2% too large with Pr or Nd and 1 to 2% too small with Dy to Tm, against 0.5% too large with Y, La or Lu. Sm's empty 4f level may really lie below the conduction band, and narrow the gap.", "Magnetism: no moments. Sm's 4f moment is left out, since its 4f electrons are held in the core.", "r²SCAN had relaxed the crystal to 28.16 Å³ per atom.", "Band gap (r²SCANh): 2.79 eV, indirect, from the zone-boundary point k = (0, 1, 0) to Γ. The least direct gap is 2.94 eV, at the zone-boundary point k = (0, 1, 0). On this structure r²SCAN's gap is 2.15 eV, and its least direct gap is 2.28 eV. Here k is in the reciprocal axes of the conventional cell."]}, "run_times": {"this_calculation": ["The learned potential PET-OMat, first guess at the structure, which DFT may not use (28 atoms): 13 s on 4 vCPUs (AMD EPYC).", "Our DFT code, r²SCAN single point, 4 runs (28 atoms): from 11 s to 17 s (both of those: 48 k-points) on 16 vCPUs (AMD EPYC), summing to 62 s.", "Our DFT code, r²SCAN single point (28 atoms, 6 k-points): 11 s on 4 vCPUs (AMD EPYC).", "Our DFT code, r²SCAN relaxation, 2 runs (28 atoms, 6 steps): 16 s (12 k-points) and 18 s (16 k-points) on 16 vCPUs (AMD EPYC).", "Our DFT code, r²SCANh relaxation (28 atoms, 6 k-points, 6 steps): 8.9 min on 16 vCPUs (Intel Xeon).", "Our DFT code, r²SCAN single point with band energies, 2 runs (28 atoms, 16 k-points): 6 s (bands at 10 k-points) and 15 s (bands at 44 k-points) on 16 vCPUs (AMD EPYC).", "Our DFT code, r²SCANh single point (28 atoms, 12 k-points): 55 s on 32 vCPUs (AMD EPYC).", "Together these used 3.4 vCPU-hours."]}}